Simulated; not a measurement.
{"formula": "LaIr3AuB", "space_group": "P6/mmm", "property": "relaxed structure and formation energy", "method": {"name": "r²SCAN", "program": "dft", "known_error": "On alloys and other crystals with few anions or none in our tests, it missed measured formation enthalpies by 0.05 eV per atom and volumes by 1.5% on average. Its competing phases and elements may have used any of our builds. Put on one zero, their energies agreed within 0.13 meV per atom in nine of ten, but about one magnetic run in fifty ended in another state."}, "notes": ["A learned potential took the relaxation's first steps, and DFT finished it. No distortion of lower symmetry was looked for, except any that an order of spins or orbitals brings, so the crystal may be unstable against one.", "The values with spin–orbit coupling rest on a further run, with no atom moved. All the others leave it out.", "The hull is built from a list of measured and predicted phases of these elements, in the same method. Most of those were relaxed by a learned potential and then loosely by DFT, which in a few left the potential's cell as it was.", "In our tests the cohesive energies of 22 transition metals missed by 0.4 eV per atom on average, and a compound carries its elements' errors in proportion.", "The states at the Fermi level are averaged over about 0.1 eV.", "A label such as La1 counts that element's sites, in the structure's order.", "The formation energy is relative to double hcp La, fcc Ir, fcc Au and α-rhombohedral B.", "Our list of phases has no other structure of this formula, so none was compared."], "structure": {"cell": {"a": 5.516, "c": 7.511}, "sites": [["La", "1a", 0, 0, 0], ["La", "1b", 0, 0, 0.5], ["Ir", "6i", 0.5, 0, 0.3039], ["Au", "2c", "1/3", "2/3", 0], ["B", "2d", "1/3", "2/3", 0.5]], "relaxed_in": "r²SCAN", "before_relaxation": {"source": "a calculated one, made by putting other elements into a structure from the Materials Project or the Crystallography Open Database and relaxing it with the learned potential PET-OMat", "space_group": "P6/mmm", "cell": {"a": 5.558, "c": 7.541}, "sites": [["La", "1a", 0, 0, 0], ["La", "1b", 0, 0, 0.5], ["Ir", "6i", 0.5, 0, 0.3053], ["Au", "2c", "1/3", "2/3", 0], ["B", "2d", "1/3", "2/3", 0.5]]}}, "values": {"formation_energy_eV_per_atom": -0.6, "energy_above_hull_meV_per_atom": 21, "cohesive_energy_eV_per_atom": 6.42, "band_gap_eV": 0.0, "states_at_fermi_level_per_eV_per_atom": 0.63, "unenhanced_sommerfeld_coefficient_mJ_per_K2_per_mol_of_atoms": 1.48, "density_g_per_cm3": 15.49, "volume_Å3_per_atom": 16.49, "magnetic_order": "none", "formation_energy_with_spin_orbit_eV_per_atom": -0.594, "band_gap_with_spin_orbit_eV": 0.0, "states_at_fermi_level_with_spin_orbit_per_eV_per_atom": 0.73, "dimensions_of_bonding": 3, "is_polar": false, "nearest_neighbours_Å": {"Ir–B": 2.17, "Ir–Au": 2.78, "La–Ir": 3.13, "La–Au": 3.18}, "neighbours": {"La1": "6 Au at 3.18 Å, 12 Ir at 3.58 Å and 2 La at 3.76 Å", "La2": "12 Ir at 3.13 Å, 6 B at 3.18 Å and 2 La at 3.76 Å", "Ir": "2 B at 2.17 Å (94° apart), 5 Ir (4 at 2.76 and 1 at 2.95 Å), 2 Au at 2.78 Å and 4 La (2 at 3.13 and 2 at 3.58 Å)", "Au": "6 Ir at 2.78 Å, 3 La at 3.18 Å and 3 Au at 3.18 Å", "B": "6 Ir at 2.17 Å and 3 La at 3.18 Å"}, "lowest_mixture_of_other_formulas": [{"formula": "La2Ir5B2", "space_group": "R-3m", "share_of_atoms": 0.441, "formation_energy_eV_per_atom": -0.771, "structure_is_by_analogy": true}, {"formula": "La14Au51", "space_group": "P-6", "share_of_atoms": 0.212, "formation_energy_eV_per_atom": -0.712, "structure_is_from": "the Materials Project"}, {"formula": "La2Ir9B6", "space_group": "P6/mmm", "share_of_atoms": 0.194, "formation_energy_eV_per_atom": -0.662, "structure_is_from": "Alexandria"}, {"formula": "Ir", "share_of_atoms": 0.152}], "energy_above_that_mixture_meV_per_atom": 21}, "notes_on_the_results": {"notes": ["No lower state came from starting with parallel spins."]}, "run_times": {"relaxation_and_ground_state": ["The learned potential PET-MAD, first guess at the structure, which DFT may not use (12 atoms): 14 s on 4 vCPUs (AMD EPYC).", "r²SCAN single point, 5 runs (12 atoms): from 9 s (245 k-points, light settings) to 20 s (567 k-points) on 4 vCPUs (AMD EPYC), summing to 71 s.", "r²SCAN relaxation, 2 runs (12 atoms, 5 steps): 8 s (245 k-points) and 13 s (567 k-points) on 16 vCPUs (AMD EPYC).", "r²SCAN single point with band energies (12 atoms, 294 k-points, bands at 109 k-points): 11 s on 16 vCPUs (AMD EPYC).", "r²SCAN single point with density of states (12 atoms, 108 k-points, 864-point k-mesh for the density of states): 21 s on 4 vCPUs (AMD EPYC).", "r²SCAN+SOC single point with density of states (12 atoms, 108 k-points, 864-point k-mesh for the density of states): 23 s on 16 vCPUs (AMD EPYC).", "Together these used 22 vCPU-minutes."]}}